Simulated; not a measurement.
{"formula": "CsNaPbF6", "space_group": "P312", "property": "relaxed structure and formation energy", "method": {"name": "r²SCAN", "program": "dft", "known_error": "On oxides and halides in our tests, it missed measured formation enthalpies by 0.07 eV per atom and volumes by 1% on average. Its competing phases and elements may have used any of our builds. Put on one zero, their energies agreed within 0.13 meV per atom in nine of ten, but about one magnetic run in fifty ended in another state."}, "notes": ["A learned potential took the relaxation's first steps, and DFT finished it. No distortion of lower symmetry was looked for, except any that an order of spins or orbitals brings, so the crystal may be unstable against one.", "The values with spin–orbit coupling rest on a further run, with no atom moved. All the others leave it out. In our tests on four compounds of Pb, formation energies lay 0.12 eV per atom below measured enthalpies on average without the coupling, and 0.03 below with it.", "The hull is built from a list of measured and predicted phases of these elements, in the same method. Most of those were relaxed by a learned potential and then loosely by DFT, which in a few left the potential's cell as it was.", "Without spin–orbit coupling, which lowers free atoms of Tl, Pb, Bi and Po, the cohesive energy is too high.", "The formation energy is relative to bcc Cs, bcc Na, fcc Pb and F₂ molecules.", "Our list of phases has no other structure of this formula, so none was compared.", "The gap of a halide in r²SCAN is typically 25 to 35% too narrow, by our tests."], "structure": {"cell": {"a": 5.92, "c": 6.335}, "sites": [["Cs", "1a", 0, 0, 0], ["Na", "1d", "1/3", "2/3", 0.5], ["Pb", "1f", "2/3", "1/3", 0.5], ["F", "6l", 0.3954, 0.0282, 0.6856]], "relaxed_in": "r²SCAN", "before_relaxation": {"source": "a calculated one from the Alexandria database", "space_group": "P312", "cell": {"a": 6.059, "c": 6.243}, "sites": [["Cs", "1a", 0, 0, 0], ["Na", "1d", "1/3", "2/3", 0.5], ["Pb", "1f", "2/3", "1/3", 0.5], ["F", "6l", 0.3967, 0.0295, 0.6902]]}}, "values": {"formation_energy_eV_per_atom": -2.594, "energy_above_hull_meV_per_atom": 23, "cohesive_energy_eV_per_atom": 3.69, "band_gap_eV": 4.52, "gap_is_direct": false, "least_direct_gap_eV": 4.55, "density_g_per_cm3": 4.12, "volume_Å3_per_atom": 21.36, "magnetic_order": "none", "formation_energy_with_spin_orbit_eV_per_atom": -2.562, "band_gap_with_spin_orbit_eV": 4.51, "least_direct_gap_with_spin_orbit_eV": 4.54, "dimensions_of_bonding": 3, "is_polar": false, "nearest_neighbours_Å": {"Pb–F": 2.08, "Na–F": 2.3, "Cs–F": 3.01}, "neighbours": {"Cs": "6 F at 3.01 Å [CsF₆ octahedron, angles 81 to 103°]", "Na": "6 F at 2.30 Å [NaF₆ octahedron, angles 73 to 96°]", "Pb": "6 F at 2.08 Å [PbF₆ octahedron, angles 82 to 96°]", "F": "1 Pb at 2.08 Å, 1 Na at 2.30 Å and 1 Cs at 3.01 Å"}, "shortest_distances_of_other_pairs_Å": {"Na–Pb": 3.42}, "lowest_mixture_of_other_formulas": [{"formula": "Cs2PbF6", "space_group": "P-3m1", "share_of_atoms": 0.5, "formation_energy_eV_per_atom": -2.656, "structure_is_by_analogy": true}, {"formula": "Na2PbF6", "space_group": "P4_2/mnm", "share_of_atoms": 0.5, "formation_energy_eV_per_atom": -2.577, "structure_is_by_analogy": true}], "energy_above_that_mixture_meV_per_atom": 23}, "notes_on_the_results": {"notes": ["Through its 6 F, Na shares edges with 3 Pb. Through its 6 F, Pb shares edges with 3 Na. That count leaves out Cs.", "The relaxed crystal is itself among the listed phases, one from Alexandria.", "No moments survive from a start with parallel spins.", "The band gap is indirect, from a point near k = (0.32, 0.32, 0.3) to Γ. The least direct gap lies at Γ. Here k is in the reciprocal axes of the conventional cell."]}, "run_times": {"relaxation_and_ground_state": ["The learned potential PET-MAD, first guess at the structure, which DFT may not use (9 atoms): 16 s on 4 vCPUs (AMD EPYC).", "r²SCAN single point, 3 runs (9 atoms): from 5 s (48 k-points) to 25 s (294 k-points) on 4 vCPUs (Intel Xeon), summing to 45 s.", "r²SCAN relaxation (9 atoms, 4×4×4 k-mesh, 4 steps): 7 s on 4 vCPUs (AMD EPYC).", "r²SCAN single point with band energies, 3 runs (9 atoms, 4×4×4 k-mesh): from 6 s (bands at 12 k-points) to 11 s (bands at 63 k-points) on 4 vCPUs, summing to 25 s.", "r²SCAN+SOC single point with band energies (9 atoms, 48 k-points, bands at 11 k-points): 30 s on 4 vCPUs (Intel Xeon).", "Together these used 8.2 vCPU-minutes."]}}